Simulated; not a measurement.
{"formula": "C19H14O2S3", "space_group": "P-1", "property": "orbital make-up of the electronic states", "method": {"name": "r²SCAN+rVV10, with Löwdin's projections of the states", "program": "our DFT code", "known_error": "In our tests on 61 crystals, our DFT code and VASP agreed within 0.05 eV on a centre and 1 point on a share nine times in ten, but another choice of orbitals often changes a share by 10 to 60% of itself, and typically moves a centre by 0.1 eV, or by 0.3 for an early metal's d and 0.7 for a metal's p."}, "notes": ["Our DFT code projects the states on free atoms' orbitals, made orthogonal by Löwdin's method, and our own script averages over energy, so counts and shares are approximate.", "A shell's centre is the mean energy of the middle 80% of its filled states, over all its element's atoms, and its marks are the means around their 10% and 90% points. Its count includes its share of the bonds, so a formally empty shell has one too.", "What a shell has below the lowest energy that is counted, as in the 2s bands of N, O and F, is left out, so its count can be short.", "Energies are from the valence-band top, and states are counted down to −12 eV. A shell may have gaps between its marks, so its centre is a mean and needn't be a level. Weight in a distant band can pull a mark far out, and the centre too.", "The shares of the highest filled and the lowest empty state are means over any states that are degenerate with them. Those within 0.3 eV can differ, since a flatter band nearby can outweigh that state.", "The rest of the states lies in shells that aren't named, such as most elements' outer s, or in no orbital, as between the atoms.", "The remaining notes are on the crystal's structure and ground state.", "In a crystal of molecules, the gap in r²SCAN+rVV10 was typically 35 to 45% narrower than by G₀W₀ in our tests."], "caution": "The crystal's structure or ground state is in some doubt; see the notes after the results.", "structure": {"cell": {"a": 7.458, "b": 11.786, "c": 11.241, "alpha": 60.11, "beta": 88.24, "gamma": 73.93}, "sites": [["C", "2i", -0.019, 0.2833, 0.2175], ["C", "2i", 0.0289, 0.761, 0.3192], ["C", "2i", 0.0054, 0.2892, 0.0916], ["C", "2i", 0.106, 0.1049, 0.7791], ["C", "2i", 0.0958, 0.3287, 0.2679], ["C", "2i", 0.1226, 0.6644, 0.2833], ["C", "2i", 0.158, 0.0693, 0.9146], ["C", "2i", 0.1443, 0.3404, 0.0155], ["C", "2i", 0.1887, 0.0122, 0.7352], ["C", "2i", 0.2316, 0.538, 0.391], ["C", "2i", 0.2328, 0.3826, 0.1905], ["C", "2i", 0.2568, 0.3884, 0.0638], ["C", "2i", 0.288, 0.9442, 1.0044], ["C", "2i", 0.3197, 0.8871, 0.8254], ["C", "2i", 0.3294, 0.4245, 0.3783], ["C", "2i", 0.3358, 0.96, 0.3422], ["C", "2i", 0.3434, 0.4432, 0.2361], ["C", "2i", 0.3691, 0.8523, 0.9605], ["C", "2i", 0.4189, 0.3024, 0.4965], ["H", "2i", 0.0864, 0.7455, 0.9473], ["H", "2i", 0.1277, 0.7557, 0.7237], ["H", "2i", 0.0967, 0.1391, 0.9511], ["H", "2i", 0.077, 0.324, 0.3661], ["H", "2i", 0.112, 0.6824, 0.1794], ["H", "2i", 0.1497, 0.0404, 0.6297], ["H", "2i", 0.1618, 0.3458, 0.9168], ["H", "2i", 0.2274, 0.9196, 0.3298], ["H", "2i", 0.2707, 0.0556, 0.341], ["H", "2i", 0.3256, 0.9173, 0.1094], ["H", "2i", 0.362, 0.4321, 0.0044], ["H", "2i", 0.3838, 0.8161, 0.7905], ["H", "2i", 0.4262, 0.9795, 0.2605], ["H", "2i", 0.468, 0.7535, 0.0316], ["O", "2i", 0.0603, 0.7289, 0.445], ["O", "2i", 0.4403, 0.512, 0.1615], ["S", "2i", 0.2434, 0.5168, 0.5556], ["S", "2i", 0.4144, 0.305, 0.6472], ["S", "2i", 0.4724, 0.8451, 0.5097]], "relaxed_in": "r²SCAN+rVV10", "starting_structure": "a measured one from the Crystallography Open Database"}, "values": {"filled_shells": {"C 2p": {"electrons_per_atom": 2.8, "centre_eV": -5.27, "lower_mark_eV": -9.8, "upper_mark_eV": -1.6}, "H 1s": {"electrons_per_atom": 0.7, "centre_eV": -6.1, "lower_mark_eV": -9.9, "upper_mark_eV": -3.5}, "O 2p": {"electrons_per_atom": 4.6, "centre_eV": -3.95, "lower_mark_eV": -7.5, "upper_mark_eV": -1.2}, "S 3p": {"electrons_per_atom": 3.8, "centre_eV": -3.5, "lower_mark_eV": -7.2, "upper_mark_eV": -0.7}}, "shares_within_0.3_eV_of_the_valence_band_top_percent": {"C 2p": 62, "S 3p": 25, "O 2p": 11, "H 1s": 1, "the rest": 2}, "shares_within_0.3_eV_of_the_conduction_band_bottom_percent": {"C 2p": 67, "O 2p": 17, "S 3p": 11, "the rest": 5}, "shares_of_the_highest_filled_state_percent": {"C 2p": 68, "S 3p": 21, "O 2p": 9, "the rest": 1}, "shares_of_the_lowest_empty_state_percent": {"C 2p": 64, "S 3p": 17, "O 2p": 14, "the rest": 5}}, "ground_state": {"method": "r²SCAN+rVV10", "program": "our DFT code", "energy_above_hull_meV_per_atom": 200, "magnetic_order": "none"}, "notes_on_the_results": {"notes": ["The remaining notes are on the crystal's structure and ground state.", "Its volume ends 6% smaller and its cell's a ends 7% shorter than in the measured structure from which it began. The calculation leaves out thermal and zero-point expansion."]}, "run_times": {"this_property": ["Our DFT code, r²SCAN+rVV10 single point with density of states (76 atoms, 36 k-points, 288-point k-mesh for the density of states): 3.3 min on 16 vCPUs (AMD EPYC)."]}}